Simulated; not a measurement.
{"formula": "La6ZnAl5", "space_group": "Cmmm", "property": "Bader charges", "method": {"name": "r²SCAN, with Bader's analysis of the density", "program": "our DFT code", "known_error": "In our tests on over 100 crystals, our DFT code's and VASP's mean charges of an element differed by 0.01 e in the median, and by about 0.3 e at most, in perchlorates, where our DFT code's match a calculation with all the electrons."}, "notes": ["Sites are numbered by element in the order of the structure's list, and are given only where an element's atoms differ by 0.05 e or more.", "A Bader charge is not an oxidation state: in a salt it's usually smaller, and in an alloy it also counts how the atoms share the space.", "Our own script averages the atoms' charges, and gives any maximum of the density on a bond between two like atoms of a non-metal or metalloid to those atoms.", "Electrons between the atoms, as in an electride, count as an atom's unless the density has a maximum there."], "values": {"mean_charges_e": {"La": 1.11, "Zn": -0.92, "Al": -1.15}, "charges_of_unlike_sites_e": {"Al1": -1.19, "Al2": -1.18, "Al3": -1.11}, "mean_basin_volumes_Å3": {"La": 25.5, "Zn": 26.1, "Al": 30.5}}, "structure": {"cell": {"a": 5.387, "b": 16.171, "c": 7.615}, "sites": [["La", "4k", 0, 0, 0.2464], ["La", "8n", 0, 0.3346, 0.2479], ["Zn", "2b", 0.5, 0, 0], ["Al", "2c", 0.5, 0, 0.5], ["Al", "4i", 0, 0.1664, 0], ["Al", "4j", 0, 0.167, 0.5]], "relaxed_in": "r²SCAN", "starting_structure": "a calculated one from the Alexandria database"}, "ground_state": {"method": "r²SCAN", "program": "our DFT code", "energy_above_hull_meV_per_atom": 72, "magnetic_order": "none"}, "run_times": {"this_property": ["Our DFT code, r²SCAN single point with Bader charges (12 atoms, 270 k-points): 14 s on 16 vCPUs (AMD EPYC)."]}}